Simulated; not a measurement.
{"formula": "Ru2TiAl", "space_group": "P4/mmm", "property": "Bader charges", "method": {"name": "r²SCAN, with Bader's analysis of the density", "program": "our DFT code", "known_error": "In our tests on over 100 crystals, our DFT code's and VASP's mean charges of an element differed by 0.01 e in the median, and by about 0.3 e at most, in perchlorates, where our DFT code's match a calculation with all the electrons."}, "notes": ["A Bader charge is not an oxidation state: in a salt it's usually smaller, and in an alloy it also counts how the atoms share the space.", "Our own script averages the atoms' charges, and gives any maximum of the density on a bond between two like atoms of a non-metal or metalloid to those atoms.", "Electrons between the atoms, as in an electride, count as an atom's unless the density has a maximum there."], "values": {"mean_charges_e": {"Ru": -1.7, "Ti": 1.46, "Al": 1.94}, "mean_basin_volumes_Å3": {"Ru": 20.4, "Ti": 8.8, "Al": 5.5}}, "structure": {"cell": {"a": 4.254, "c": 3.05}, "sites": [["Ru", "2e", 0, 0.5, 0.5], ["Ti", "1a", 0, 0, 0], ["Al", "1c", 0.5, 0.5, 0]], "relaxed_in": "r²SCAN", "starting_structure": "a calculated one from the Open Quantum Materials Database"}, "ground_state": {"method": "r²SCAN", "program": "our DFT code", "energy_above_hull_meV_per_atom": 0, "magnetic_order": "none"}, "run_times": {"this_property": ["Our DFT code, r²SCAN single point with Bader charges (4 atoms, 3,630 k-points): 30 s on 4 vCPUs (Intel Xeon)."]}}